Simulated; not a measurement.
{"formula": "NaDySe2", "space_group": "R-3m", "property": "point defect", "of": {"defect": "Zr on Dy's site"}, "method": {"name": "HSE06 supercell at one k-point, with the atoms held where r²SCAN+rVV10 left them after a search in PBEsol, and corrected for its size", "program": "VASP 6.6.1, with our DFT code for the band gap and the permittivities, and pydefect 0.10.1 for the correction"}, "notes": ["Charges from +1 to −3 were calculated, in a supercell of 48 atoms whose images lie 11.0 Å apart. There, at one mean-value k-point, away from Γ, VASP relaxed 18 defect structures with PBEsol, and then, with r²SCAN+rVV10, the best at each charge that the defect held. A relaxation stops, often at its first step in the second functional, once it is predicted to gain under 4 meV more in the first or 8 meV in the second, and that gain is counted. One that runs out of steps may have up to 50 meV left. The size correction (after Kumagai and Oba) uses a static permittivity of 8.8 to 15.2 by axis.", "Where Zr has a partly filled d or f shell, its levels are less sure, since its structures and spins come from semilocal functionals, and a hybrid too can misplace such a shell.", "Only the nearest neighbours are listed, so longer bonds may be left out.", "The remaining notes are on the crystal's structure and ground state.", "Dy is calculated as trivalent, with its 4f electrons held in the core, so their moment and levels are left out. Its PAW file is pslibrary's, regenerated with an added f projector that was set by agreement with VASP.", "The gap in r²SCAN+rVV10 is usually too narrow, but the 4f levels that are left out, above all Pr's and Tb's, can really lie inside a wide gap, and make the real one narrower still."], "caution": "Some of these results are doubtful; see the notes after them.", "structure": {"cell": {"a": 4.103, "c": 20.584}, "sites": [["Na", "3a", 0, 0, 0], ["Dy", "3b", 0, 0, 0.5], ["Se", "6c", 0, 0, 0.2442]], "relaxed_in": "r²SCAN+rVV10", "starting_structure": "a calculated one from the Materials Project"}, "values": {"host_band_gap_eV": 2.62, "stable_charges": [1, 0], "further_charges_may_be_stable": true, "transition_levels": [{"charges": "+1/0", "above_valence_band_eV": 2.08, "below_conduction_band_eV": 0.53}]}, "ground_state": {"method": "r²SCAN+rVV10", "program": "our DFT code", "energy_above_hull_meV_per_atom": 0, "magnetic_order_without_4f_moments": "none"}, "notes_on_the_results": {"notes": ["VASP then ran HSE06 on five of the defect's structures and on the perfect cell, with the atoms held. Those are the states that were stable in r²SCAN or might become so, with any other spin that lay lowest in PBEsol but that neither of the two could hold, and the hybrid hasn't tested any other charge. The valence-band top is the perfect cell's highest level, moved by r²SCAN's step from its k-point to the true top, and the gap of 2.6 eV is HSE06's by our DFT code. The 4f electrons of Dy are held in the core, so any band edge, level or trapping that they would bring is left out.", "As the Fermi level rises through the gap, the defect's charge goes from +1 to 0. (+1/0) lies 2.08 eV above the valence-band top and 0.53 eV below the conduction-band bottom. No negative state was found to be stable in the gap (but no starting structure put a second electron into the first one's distortion).", "Counting from the valence-band top, the study from r²SCAN+rVV10's energies, in the same gap, has (+1/0) at 1.92 eV. That study's energy at a charge of 0 isn't plain r²SCAN's, whose self-interaction tends to spread a carrier. The trapped electron's energy is taken from its orbital, as calculated in the same structure without that carrier.", "At a charge of +1, it has 6 Se at 2.73 Å, where Dy had 6 Se at 2.86 Å. At a charge of 0, with one unpaired electron and 82% of the atoms' spin on one Zr, it has 6 Se at 2.76 to 2.80 Å, where Dy had 6 Se at 2.86 Å.", "With self-interaction taken out, the study in r²SCAN traps an electron 0.70 eV from the conduction-band bottom, at a charge of 0. Methods can differ by half an eV or more on such a carrier, even on one structure.", "HSE06 often makes so wide a gap too narrow, by a few tenths of an eV or, in the widest, by over 2 eV, so levels may lie further from one edge or both than is given, and one just inside the true gap may be missed."], "on_the_method": {"known_error": "Twenty donors' levels were 0.13 eV from measured ones on average, but the eight deeper than 0.1 eV were 0.3 off and the worst 1.2."}}, "run_times": {"this_property": ["Our DFT code, r²SCAN single point, 2 runs (4 atoms): 6 s (108 k-points) and 8 s (400 k-points) on 4 vCPUs (AMD EPYC).", "Our DFT code, r²SCAN single point with band energies, 3 runs (4 atoms): from 6 s (108 k-points, bands at 8 k-points) to 7 s (196 k-points, bands at 4 k-points) on 4 vCPUs (AMD EPYC), summing to 20 s.", "Our DFT code, HSE06 single point (4 atoms, 108 k-points): 13 s on 16 vCPUs (AMD EPYC).", "Our DFT code, r²SCAN DFPT Γ-point phonons, permittivity and Born charges with their ground state (4 atoms, 108 k-points, 864-point k-mesh for the field's response in a reduced basis, 1,176-point k-mesh for the sum of the electric susceptibility): 4.5 min on 4 vCPUs (AMD EPYC).", "pydefect, finite-size charge corrections, 28 runs: 2 to 3 s each on 4 vCPUs, summing to 66 s.", "Its runs, timed or not, include those on the perfect crystal, and the semilocal search for the defect's structures."]}}